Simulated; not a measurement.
{"material": "amorphous Ge₃₅Se₆₅", "nominal_atomic_percent": {"Ge": 35.0, "Se": 65.0}, "how_its_cells_were_made": "A learned potential (a NEP) cooled 6 melts of about 100 atoms (starting temperature 1200 K) at 0.7 K/ps, under 0.3 GPa, and another, PET-MAD, annealed them. VASP, in r²SCAN+rVV10 without spin, then relaxed each glass's atoms and volume at 0 K. The melts were cooled under a load, which was chosen to bring six trial glasses near their measured densities. So fast a quench leaves more disorder than a real glass has, and the composition may really crystallise or unmix.", "cell": "Number 2 of 6. One cell's values scatter about the glass's.", "atoms_in_the_cell": {"Ge": 35, "Se": 65}, "structure": {"method": "A learned potential's quench, last relaxed in r²SCAN+rVV10 by our DFT code.", "cubic_cell_side_angstrom": 14.363, "positions_angstrom": {"Ge": [[11.8, 0.18, 6.82], [0.54, 5.42, 3.95], [8.03, 13.14, 2.13], [2.52, 8.23, 3.3], [8.17, 10.77, 4.81], [8.61, 14.02, 13.04], [0.13, 1.63, 13.8], [13.97, 1.11, 7.67], [2.33, 8.41, 7.2], [3.23, 0.04, 7.27], [13.19, 10.87, 6.78], [8.37, 7.09, 11.16], [10.46, 4.99, 5.32], [5.26, 7.2, 8.95], [13.37, 10.36, 0.48], [8.17, 4.91, 14.08], [4.26, 5.03, 2.95], [10.39, 8.76, 4.7], [13.2, 0.84, 11.13], [11.82, 11.99, 2.87], [6.56, 0.08, 8.45], [5.21, 3.36, 13.4], [11.25, 7.48, 12.13], [3.39, 10.28, 14.26], [2.57, 3.58, 0.76], [6.78, 11.66, 13.42], [7.7, 5.07, 3.42], [13.03, 2.77, 4.86], [2.12, 5.77, 9.6], [14.16, 8.24, 13.8], [0.94, 12.83, 0.64], [5.71, 13.63, 4.85], [4.61, 3.27, 8.85], [13.89, 8.39, 9.57], [9.93, 0.02, 9.75]], "Se": [[1.95, 8.99, 12.92], [9.4, 12.72, 4.09], [4.16, 6.86, 4.4], [13.41, 2.55, 9.5], [0.51, 0.63, 1.56], [11.13, 10.29, 1.2], [3.88, 2.28, 6.83], [5.89, 3.57, 3.7], [2.68, 3.54, 10.22], [12.1, 6.17, 13.93], [3.76, 7.08, 10.73], [9.22, 8.43, 12.92], [1.62, 9.48, 5.19], [4.13, 5.43, 0.56], [3.33, 13.72, 4.99], [8.7, 9.22, 3.1], [13.22, 3.96, 2.85], [12.15, 4.07, 6.63], [8.08, 12.89, 9.4], [1.8, 6.1, 7.27], [12.02, 13.29, 10.27], [2.34, 3.61, 3.18], [4.66, 8.84, 7.33], [10.44, 4.42, 13.67], [7.63, 6.45, 1.47], [7.68, 6.71, 5.19], [1.07, 0.48, 11.94], [13.74, 12.23, 13.37], [12.41, 10.05, 4.46], [7.27, 2.79, 0.21], [8.75, 5.44, 6.85], [12.23, 1.68, 13.12], [1.49, 9.64, 9.09], [9.0, 11.72, 12.52], [0.0, 6.24, 10.56], [6.24, 0.2, 2.74], [9.21, 9.6, 6.61], [4.12, 9.4, 2.0], [3.21, 12.66, 0.01], [12.83, 9.27, 11.65], [4.63, 13.11, 8.66], [0.84, 7.08, 2.1], [11.08, 12.32, 6.98], [10.44, 6.32, 10.25], [6.37, 2.03, 9.88], [5.9, 11.27, 5.12], [3.79, 1.68, 0.23], [0.43, 11.2, 2.3], [9.34, 1.4, 11.61], [7.2, 8.4, 9.59], [7.13, 0.6, 6.19], [12.32, 8.7, 7.87], [5.25, 10.0, 12.7], [1.17, 13.79, 8.31], [11.53, 6.77, 4.19], [9.47, 3.54, 3.69], [0.73, 2.26, 5.92], [6.96, 11.16, 1.35], [6.24, 13.95, 13.11], [10.12, 1.51, 7.94], [11.76, 0.82, 4.51], [0.62, 3.97, 13.92], [5.55, 5.17, 7.75], [6.92, 5.49, 12.08], [9.6, 14.35, 0.83]]}}, "density": {"method": "The volume that VASP's r²SCAN+rVV10 gave after the learned potential's quench.", "known_error": "It was about 4% under the measured density in 32 chalcogenide glasses and films.", "g_per_cm3": 4.3}, "thermal_conductivity": {"method": "Calculated by the harmonic theory of Allen and Feldman, in r²SCAN+rVV10 without spin, by our plane-wave PAW DFT code. That relaxed the cell's atoms again at its volume, to 0.003 eV/Å, and found its force constants by perturbation theory, at 300 eV and Γ. They were interpolated to 4×4×4 wavevectors, with the long-ranged forces of the Born charges. A mode's diffusivity sums its couplings to the others by the heat flux, and we gave that sum's delta function a Gaussian's standard deviation of 0.42 meV, which is four spacings of the lower half of the modes. The modes have Bose–Einstein statistics, and the structure is frozen at every temperature. Anharmonicity, the long free paths of sound waves, any electrons' heat and a film's interfaces are left out.", "known_error": "It usually reads low, and it failed its check on changes. For about 35 chalcogenide glasses and films at room temperature, it gave a median of about 0.75 of the measured value, and 0.6 to 1.15 for eight in ten. Most bulk selenides read about 0.7, as did Ge₂Sb₂Te₅, the best-measured film, while one laboratory's films and two Te-rich glasses mostly read high. It followed the changes among bulk Ge–Ga–Se glasses, but among like tellurides it did worse than assuming none. Other temperatures are unchecked, and many such glasses soften or crystallise below 600 K.", "at_300_k_w_per_m_k": 0.17, "along_x_y_and_z_at_300_k_w_per_m_k": [0.207, 0.143, 0.159], "by_temperature_w_per_m_k": {"100 K": 0.147, "150 K": 0.159, "200 K": 0.165, "250 K": 0.168, "300 K": 0.17, "400 K": 0.172, "500 K": 0.173, "600 K": 0.173}}, "dielectric_response": {"method": "Perturbation theory in r²SCAN+rVV10 by our DFT code, on one shifted k-point, with the ions' part from the harmonic modes at Γ. One soft mode can dominate that part in a cell.", "known_error": "These weren't checked against measurements, and defect levels in a quenched cell's gap can inflate them. In 99 chalcogenide cells the electronic constant was a median 6% above that of a method in VASP, and the static one 9%.", "electronic_dielectric_constant": 6.66, "static_dielectric_constant": 9.79, "mean_born_charges_e": {"Ge": 2.34, "Se": -1.26}}, "run_times": ["r²SCAN+rVV10 relaxation, perturbation theory with a field and Allen–Feldman sums in our DFT code (100 atoms): 1,059 s on 16 vCPUs (AMD EPYC)."]}